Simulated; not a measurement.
{"formula": "ScNiSb", "space_group": "F-43m", "property": "point defect", "of": {"defect": "Sc vacancy"}, "method": {"name": "r²SCAN supercell at one k-point, searched from several starting structures in PBEsol, corrected for its size, and set against HSE06's band edges", "program": "VASP 6.6.1, with our DFT code for the band edges and the permittivity, and pydefect 0.10.1 for the correction", "known_error": "This sort of defect wasn't checked systematically, but donors' levels deeper than 0.1 eV were 0.4 eV from measured ones on average, and anion vacancies' 0.6 eV; formation energies were 0.5 eV off for Schottky and Frenkel pairs, nearly all in halides, and a like calculation of neutral oxygen vacancies was 0.8 eV off."}, "caution": "Some of these results are doubtful; see the notes after them.", "values": {"host_band_gap_eV": 0.39, "stable_charges": [0, -1, -2, -3], "further_charges_may_be_stable": true, "transition_levels": [{"charges": "0/-1", "above_valence_band_eV": null, "below_conduction_band_eV": null}, {"charges": "-1/-2", "above_valence_band_eV": 0.02, "below_conduction_band_eV": 0.37}, {"charges": "-2/-3", "above_valence_band_eV": 0.15, "below_conduction_band_eV": 0.24}], "formation_energy_with_fermi_level_at_valence_band_top_eV": {"0": null, "-1": 1.76, "-2": 1.79, "-3": 1.94}, "formation_energy_with_fermi_level_in_mid_gap_eV": 1.35, "growth_for_these_energies": {"favours_the_defect": "most", "chemical_potentials_from_elements_at_0_K_eV": {"Sc": -2.45}, "in_equilibrium_with": ["solid NiSb from the Materials Project"]}, "opposite_growth": {"chemical_potentials_from_elements_at_0_K_eV": {"Sc": -0.34}, "in_equilibrium_with": ["solid ScNi from the Materials Project", "solid Sc₅Sb₃ from the Materials Project"], "adds_to_formation_energy_eV": 2.11}, "unpaired_electrons": {"-1": 2, "-2": 1, "-3": 0}}, "structure": {"cell": {"a": 6.077}, "sites": [["Sc", "4a", 0, 0, 0], ["Ni", "4c", 0.25, 0.25, 0.25], ["Sb", "4b", 0.5, 0.5, 0.5]], "relaxed_in": "r²SCAN", "starting_structure": "a calculated one from the Materials Project"}, "ground_state": {"method": "r²SCAN", "program": "our DFT code", "energy_above_hull_meV_per_atom": 0, "magnetic_order": "none"}, "notes_on_the_results": {"notes": ["Charges from +3 to −3 were calculated, in a supercell of 48 atoms whose images lie 10.5 Å apart. There, at one mean-value k-point, away from Γ, VASP relaxed 17 defect structures with PBEsol, and then, with r²SCAN, the best at each charge that the defect held. A relaxation stops, often at its first step in the second functional, once it is predicted to gain under 4 meV more in the first or 8 meV in the second, and that gain is counted. One that runs out of steps may have up to 50 meV left. The size correction (after Kumagai and Oba) uses a static permittivity of 21.", "Aligned by the mean electrostatic potential, HSE06's valence-band top lies 0.04 eV below r²SCAN's, and its conduction-band bottom 0.01 eV above r²SCAN's, whose gap is 0.34 eV with the supercell's settings. These values leave out spin–orbit coupling, which narrows the ground state's gap by 0.03 eV. Unless it is said below, a deep level stays put while those edges move, so its depth changes by that edge's shift.", "The level (0/−1) isn't given: a further hole may well be held like the one before it, but this method can't show how deeply. It isn't known whether the defect can turn positive. At a charge of −1 and −2 the hole has a wide orbital made of the band's own states, so that hole's energy is counted from the valence-band top, and moves with it from r²SCAN to HSE06.", "At a charge of −1, with two unpaired electrons and 36% of the atoms' spin on three Ni, its 4 nearest Ni (at first 2.63 Å away) move about 0.05 Å outwards, and its 6 nearest Sb (at first 3.04 Å away) move about 0.05 Å inwards. At a charge of −2, with one unpaired electron, its 4 nearest Ni (at first 2.63 Å away) move about 0.05 Å outwards, and its 6 nearest Sb (at first 3.04 Å away) move about 0.05 Å inwards. At a charge of −3, its 4 nearest Ni (at first 2.63 Å away) move about 0.1 Å outwards, and its 6 nearest Sb (at first 3.04 Å away) move about 0.1 Å inwards.", "The following capture's numbers are only for information, and aren't settled, since a carrier has a wide orbital, which so small a cell confines. At a charge of −2 the defect can capture an electron from the conduction-band bottom, which frees 0.24 eV. The atoms then move, by 0.6 amu^½ Å in mass-weighted distance, and give 0.04 eV to phonons, so the emission peaks at 0.20 eV. Of that relaxation, 0.02 eV is the correction for the cell's size, mostly for the ions' polarisation beyond it. The motion and its forces are only those within the cell. They relax too little within the cell for the phonons' energy to be told from noise, but by a classical estimate the band is 0.11 eV wide at half its height at 300 K. As it came, that energy is 26 meV, for a Huang–Rhys factor of 1.5, which is only for information. The two states' parabolas cross 0.26 eV up, which is the classical barrier to capture without light. Any error in HSE06's gap passes into these energies.", "This method has missed carriers that trap themselves on low-spin Co in its oxides, so it may miss one on Ni here, and a level near a band edge may in truth be deeper. That near the conduction-band bottom, and at so high a charge, (−2/−3) may not lie in the gap at all, given the error of the correction for the cell's size.", "These further numbers aren't settled. By r²SCAN's own states, at +3, +2, +1, 0, −1, −2 and −3, (0/−1) lies 0.08 eV inside the valence band. A carrier in a wide orbital is counted from its band edge there, and moves with it from r²SCAN to HSE06. The energy of so spread a hole depends on the cell. At its one k-point, the perfect crystal's highest filled level lies 0.47 eV below the valence-band top.", "These numbers aren't settled, and are only for information. With the Fermi level at the valence-band top, the formation energy came out at 1.74 eV or less at a charge of 0. A bound isn't a run's energy, but that of the next charge with a weakly bound carrier added.", "With the Fermi level at the valence-band top, the formation energy is 3.52 eV at a charge of +3, 2.77 eV at +2 and 2.20 eV at +1. By these runs those charges are never stable, and in a larger cell the defect may not keep them.", "The charge −2 is stable by only 0.06 eV, which is within this method's error, so it may not be stable at all. Each charge's spin was chosen at a k-point that splits degenerate levels, and in PBEsol unless another came close there, so a higher one may be the true one.", "The remaining notes are on the crystal's structure and ground state.", "Without spin–orbit coupling, a narrow gap in r²SCAN of a compound of Sb, Te, Hg or Tl can be too wide as well as too narrow."]}, "run_times": {"this_property": ["Our DFT code, r²SCAN single point (3 atoms, 6×6×6 k-mesh): 3 s on 4 vCPUs (Intel Xeon Platinum 8488C).", "Our DFT code, HSE06 single point with band energies (3 atoms, 7×7×7 k-mesh, bands at 2 k-points): 16 s on 16 vCPUs (AMD EPYC).", "Our DFT code, r²SCAN single point with band energies (3 atoms, 7×7×7 k-mesh, bands at 4 k-points): 9 s on 4 vCPUs (AMD EPYC).", "Our DFT code, r²SCAN DFPT Γ-point phonons, permittivity and Born charges with their ground state (3 atoms, 7×7×7 k-mesh, further k-points of its own for the field's response): 14 s on 4 vCPUs (AMD EPYC).", "pydefect, finite-size charge corrections, 23 runs: 2 to 3 s each on 4 vCPUs, summing to 48 s.", "Its runs, timed or not, include those on the perfect crystal, and any on an element, but not those behind its hull of competing phases."]}}